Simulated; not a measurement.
{"formula": "CdSe", "space_group": "Fm-3m", "property": "effective masses", "method": {"name": "HSE06 with spin–orbit coupling and without phonons, as the bare bands' conductivity masses, averaged over each edge's carriers at 300 K", "program": "dft"}, "notes": ["The remaining notes are on the crystal's structure and ground state.", "A real form can lie above another if it is made at high pressure or temperature. DFT can also misrank two forms, as r²SCAN puts rutile above anatase, and hcp Co above bcc."], "caution": "Some of these results are doubtful; see the notes after them.", "structure": {"cell": {"a": 5.686}, "sites": [["Cd", "4a", 0, 0, 0], ["Se", "4b", 0.5, 0.5, 0.5]], "relaxed_in": "r²SCAN", "starting_structure": "a calculated one from the Materials Project"}, "values": {"electron_mass_mₑ": 0.18, "electron_density_of_states_mass_mₑ": 0.41, "effective_density_of_conduction_states_at_300_K_per_cm3": 6.5e+18, "hole_mass_mₑ": 0.45, "hole_density_of_states_mass_mₑ": 2.0, "effective_density_of_valence_states_at_300_K_per_cm3": 7e+19}, "measured": ["Measured on CdSe (wurtzite, P63mc): electron mass 0.13 m_e (300 K).", "Measured on CdSe (phase not stated): electron mass 0.13 m_e (4 K).", "Measured on CdSe (wurtzite, P63mc): hole mass 0.63 m_e (density-of-states, valence band v1).", "Measured on CdSe (P63mc): hole mass 0.6 m_e (density-of-states)."], "ground_state": {"method": "r²SCAN", "program": "dft", "energy_above_hull_meV_per_atom": 104, "magnetic_order": "none"}, "notes_on_the_results": {"notes": ["Electrons at 300 K, from the DFT code's levels in HSE06, with spin–orbit coupling. The sums are on a k-mesh of 186,624 points, which is filled where there are carriers. HSE06's levels were found at 40 distinct points, and give a gap of 0.33 eV. The electrons lie in three valleys at X.", "Over all their valleys, the conductivity mass is 0.18 mₑ in all directions. The density-of-states mass is 0.41 mₑ, and so the complexity factor is 3.3, which is that mass over the conductivity mass's harmonic mean in all three directions, both unrounded, to the power 3/2. Among the calculated states within 0.1 eV of the edge, the next band lies at least 5.76 eV higher at the same wavevector.", "Holes at 300 K, from the DFT code's levels in HSE06, with spin–orbit coupling. The sums are on a k-mesh of 42,592 points, which is filled where there are carriers. HSE06's levels were found at 210 distinct points, and give a gap of 0.27 eV. The holes lie in four valleys at L.", "Over all their valleys, the conductivity mass is 0.45 mₑ in all directions. The density-of-states mass is 1.97 mₑ, and so the complexity factor is 9.3, which is that mass over the conductivity mass's harmonic mean in all three directions, both unrounded, to the power 3/2. Among the calculated states within 0.1 eV of the edge, the next band lies at least 0.26 eV lower at the same wavevector.", "The remaining notes are on the crystal's structure and ground state.", "The crystal lies 104 meV per atom above another structure of this formula, a measured one (COD 9016056) in space group P6_3mc.", "The ground state's bands, in r²SCAN, touch or overlap only slightly, and that functional can close a real gap."], "on_the_method": {"known_error": "We have no test on so narrow a gap, and in our tests on 15 crystals without moments and with gaps over 1 eV, HSE06's electron masses were typically 10% from the measured ones, while holes' are less sure."}}, "run_times": {"this_property": ["HSE06 single point with band energies (2 atoms, 7×7×7 k-mesh, bands at 4 k-points): 11 s on 16 vCPUs (AMD EPYC).", "r²SCAN single point with band energies, 2 runs (2 atoms, 5×5×5 k-mesh, bands at 37 k-points): 1 s each on 4 vCPUs (AMD EPYC).", "HSE06+SOC single point with band energies, 18 runs (2 atoms, 5×5×5 k-mesh): from 14 s (bands at 3 k-points) to 2.7 min (bands at 47 k-points) on 16 vCPUs (AMD EPYC), summing to 16 min.", "Together these used 4.3 vCPU-hours."]}}